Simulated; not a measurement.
{"formula": "Cu2TiAl", "space_group": "Fm-3m", "property": "phonon-limited electrical resistivity", "method": {"name": "Harmonic phonons and their coupling to the electrons by linear response in r²SCAN, without spin–orbit coupling, and then the Boltzmann equation, whose result our own script scales to the converged plasma energy", "program": "dft", "known_error": "In our tests it gave 0.35 to 1.6 times the measured resistivities of 37 compounds, and typically 0.85 times."}, "notes": ["The mesh of phonons stands for a supercell 13 Å wide. The electrons' smearing of 0.4 eV, with which the phonons were calculated, can hide a weak charge-density wave. For the sums over the Fermi surface, the phonons and their coupling were interpolated onto a much denser mesh.", "The wire is a square one along an edge of the cubic cell, whose walls scatter every electron diffusely. Wires in other directions may differ: in our two tests on cubic metals, they gave up to 7% more in NiAl, and about twice as much in ReO₃.", "In our tests on 20 superconductors, λ in r²SCAN was typically 1.5 times the value inferred from experiment."], "caution": "Some of these results are doubtful; see the notes after them.", "values": {"resistivity_300K_microohm_cm": 15, "resistivity_rise_300K_percent_per_K": 0.37, "resistivity_77K_microohm_cm": 2.4, "resistivity_of_8nm_wire_along_best_of_three_axes_300K_microohm_cm": 25, "current_weighted_mean_free_path_300K_nm": 7.6, "drude_lifetime_300K_fs": 13, "electronic_thermal_conductivity_by_wiedemann_franz_300K_W_per_m_K": 47, "plasma_energy_eV": 4.9, "root_mean_square_fermi_speed_1e6_m_per_s": 0.55, "states_of_both_spins_at_fermi_level_per_eV_per_atom": 0.4, "electron_phonon_coupling_lambda": 0.28, "transport_electron_phonon_coupling": 0.32, "phonon_energy_below_which_half_of_the_transport_coupling_lies_meV": 14, "phonon_energy_below_which_half_of_the_resistivity_at_77K_lies_meV": 12}, "structure": {"cell": {"a": 5.98}, "sites": [["Cu", "8c", 0.25, 0.25, 0.25], ["Ti", "4a", 0, 0, 0], ["Al", "4b", 0.5, 0.5, 0.5]], "relaxed_in": "r²SCAN", "starting_structure": "a measured one from the Crystallography Open Database"}, "ground_state": {"method": "r²SCAN", "program": "dft", "energy_above_hull_meV_per_atom": 0, "magnetic_order": "none"}, "notes_on_the_results": {"notes": ["In μΩ cm, the resistivity is 1207 times the transport coupling, λ_tr, over the square of the plasma energy in eV, times 0.95 for how fully 300 K excites the phonons, and times 0.98 for the rest: the current favours the states that scatter least, and the bands change within kT of the Fermi level. The rise with temperature and the value at 77 K are by Ziman's formula, which at 77 K lay 10 to 80% above the full Boltzmann equation in our tests.", "The mean free path isn't scaled to the converged plasma energy, and its convergence with the mesh for the Fermi surface wasn't checked. With an eighth of the points on the mesh for the Fermi surface, the resistivity comes out 3% higher, and the wire's differs by under 1%. The full mesh's density of states is within 3% of the converged one. The phonons' own mesh wasn't refined. The phonons were calculated directly at none of the wavevectors that would double the primitive cell, so an instability there could be missed."]}, "run_times": {"this_property": ["r²SCAN single point (4 atoms, 6×6×6 k-mesh): 4 s on 4 vCPUs (Intel Xeon 6975P-C).", "r²SCAN relaxation (4 atoms, 9×9×9 k-mesh, 2 steps): 5 s on 4 vCPUs (Intel Xeon Platinum 8488C).", "r²SCAN relaxation (4 atoms, 16×16×16 k-mesh, 3 steps): 3 s on one H100 GPU.", "r²SCAN DFPT electron–phonon coupling with its ground state, Boltzmann resistivity and Eliashberg equations (4 atoms, 9×9×9 k-mesh, 3×3×3 q-mesh, 24×24×24 fine k- and q-mesh): 10 min on 16 vCPUs (AMD EPYC).", "Together these used 2.8 vCPU-hours and 3 s of an H100."]}}